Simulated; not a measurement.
{"formula": "LaCuAl", "space_group": "C2/m", "property": "optical response and colour of a metal", "method": {"name": "r²SCAN", "program": "dft", "known_error": "In our tests on 21 metals, its reflectance near 633 nm missed the measured one by 4 percentage points in the median, but by 19 to 28 in copper, TiN and AuAl₂, and in an earlier test by 38 in VN."}, "notes": ["The spectrum is that of independent particles, without local fields or spin–orbit coupling. The free electrons' damping isn't calculated, but taken as 0.1 eV. The transitions between bands are smeared by 0.1 eV, and their lifetimes, which would smooth peaks and dips, are left out.", "A reflectance is a flat surface's at normal incidence, and the colour is that of its mirror reflection in daylight. They and ε are means over polarisations. The film is free-standing and has that mean ε, and the sunlight is AM1.5G. The sphere is far smaller than the wavelength, and a value for a range is a mean over photon energy.", "r²SCAN puts the filled d bands of Cu too high, so any transitions from them begin too low, in a true metal by some tenths of an eV. r²SCAN misplaces the f levels of La, so the transitions from or to them are unreliable.", "The lowest plasmon is taken as the first energy at which ε₁ rises through zero with an ε₂ under 2, or under 5 if that zero is sharp. The strongest peak of energy loss can lie far higher. Over 8 eV ε₁ often grazes zero, so the plasmon can be many eV wide, and another zero could have counted. Its energy hasn't been tested against measurement."], "values": {"unscreened_plasma_energy_of_free_electrons_eV": 3.66, "least_unscreened_plasma_energy_over_polarisations_eV": 3.38, "polarisation_of_plasmon_and_onset": "in the direction in which the crystal conducts best", "lowest_plasmon_eV": 12.39, "interband_onset_eV": null, "reflectance_percent": {"450 nm": 53, "550 nm": 55, "633 nm": 56, "650 nm": 57}, "permittivity_at_633_nm": {"ε1": -3.1, "ε2": 19}, "interband_ε2": {"0.5 eV": 67, "0.75 eV": 42, "1 eV": 29, "1.25 eV": 26, "1.5 eV": 24, "2 eV": 18, "3 eV": 12, "5 eV": 7.0}, "plasmonic_quality_−ε1/ε2_at_633_nm": 0.17, "colour_CIELAB": {"L*": 79, "a*": 0, "b*": 2, "C*": 2}, "sunlight_absorbed_by_an_opaque_piece_percent": 41, "daylight_through_a_10_nm_film_percent": 26, "width_of_hyperbolic_range_eV": 0.0, "absorption_of_a_small_sphere_in_water_um2_per_um3": {"400 to 700 nm": 18, "700 to 1350 nm": 5.6}, "mean_interband_ε2_from_800_to_2500_nm": 35}, "structure": {"cell": {"a": 11.327, "b": 4.258, "c": 5.481, "beta": 94.3}, "sites": [["La", "4i", 0.1127, 0, 0.3325], ["Cu", "4i", 0.2141, 0, 0.8693], ["Al", "4i", 0.4017, 0, 0.1552]], "relaxed_in": "r²SCAN", "starting_structure": "a calculated one from the Alexandria database"}, "ground_state": {"method": "r²SCAN", "program": "dft", "energy_above_hull_meV_per_atom": 17, "magnetic_order": "none"}, "notes_on_the_results": {"notes": ["The free electrons' plasma energy is 3.66 eV (3.9 at 43° from c, 3.6 along b and 3.4 at 39° from a). The plasmon is given for light polarised in the direction in which the crystal conducts best. With the transitions between bands, the lowest plasmon lies at 12.39 eV, where that polarisation's ε₁ rises through zero and ε₂, with the free electrons' part, is 0.47.", "For light polarised in the direction in which the crystal conducts best, the ε₂ of the transitions between bands is already over 1 at 0.3 eV, the lowest energy that is looked at, so no onset is given. A clear window, in which it stays under 1 just above the plasmon, is looked for only where the plasmon lies under 5 eV.", "At 633 nm, by axis, ε is −6.2 + 19i at 27° from a, −3.6 + 17i along b and 0.39 + 19i at 23° from c. Depending on the polarisation, the reflectance runs from 53 to 60%, a contrast of 7 points.", "The absorption of a small sphere of it in water has no strong, clear peak between 0.5 and 5 eV, but rises to 70 μm² per μm³ by 5 eV. The sphere's plasmon needs ε₁ near −3.5 and a small ε₂.", "From 0.82 eV to 1.67 eV, ε₁ is negative for one polarisation and positive for another, and that is the widest of several such stretches. But to count as hyperbolic it has to be larger in size than ε₂ in both, and no such range is 0.05 eV wide. Within that stretch it comes nearest at 1.40 eV, where ε is −7.3 + 23i along b and 3.8 + 26i at 41° from a.", "The remaining notes are on the crystal's structure and ground state.", "Another structure of this formula, one built by analogy with a form of PrCuAl, in space group P-62m, lies 17 meV per atom below the crystal."]}, "run_times": {"this_property": ["r²SCAN single point with independent-particle optics (6 atoms, 480 k-points, 240-point k-mesh for the optics, 96 bands, k·p interpolation between the k-points): 97 s on 4 vCPUs (Intel Xeon)."]}}